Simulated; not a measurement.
{"material": "amorphous Al₀.₉Si₀.₁O₁.₅₅ on Si", "family": "amorphous insulators on silicon, germanium and other cubic channels", "design": {"channel": "Si", "host": "Al", "guest": "Si", "share": 0.1, "nitrogen": 0}, "what": "one periodic stack of amorphous Al₀.₉Si₀.₁O₁.₅₅ and Si(001), with two interfaces", "formula": "Al48O98Si93", "method": "A stack is periodic, with two abrupt interfaces on Si(001), and has no native oxide, interlayer, hydrogen or fixed charge. The insulator has just enough extra anions to take the electrons of the faces' cut bonds. The insulator was melted and quenched between the faces by the learned potential PET-MAD, with every mass set to 25 u, under restraints that keep the channel whole, its back bonds free of anions, the anions apart and the film unpolarised. Then r²SCAN relaxed it for up to about eight steps at one k-point, with the channel's inner planes held, and lined up the two sides by the potentials at their atoms. The insulator's edges are medians over 6 cells of the glass alone, which PET-MAD quenched and r²SCAN relaxed. They are from PBE0 with 1/ε∞ of exact exchange, in one snapshot of PET-MAD's zero-point and 300 K vibrations. The channel's edges are HSE06's at r²SCAN's lattice, with the valence edge raised as spin–orbit coupling raises r²SCAN's. The code is our DFT code, but for the channel's lattice and spin–orbit shift and the glass's ε∞, which are VASP's.", "check_against_measurements": {"summary": "This method failed its check, against internal photoemission from one group on 12 channels and photoemission from seven groups on silicon. Between channels, a change in the insulator's conduction edge over the channel's valence edge was 0.68 eV off (root mean square), where 0.5 was allowed and predicting no change gives 0.70. A change of insulator was 0.69 eV off for electrons, against 0.64, and 0.87 for holes, against 0.92. Without silica, both were about twice as far off as predicting no change. Against internal photoemission, the conduction edges of insulators other than silica lay 0.5 eV too low on silicon, on average, and 0.5 eV too high on germanium. Barriers for holes were 0.7 eV too high on average, and Al₂O₃'s and HfO₂'s on silicon 0.9 to 2.3 eV too high. Nine of the alloy channels weren't compared, SiGe among them. The channel's gap, which the barrier for electrons subtracts, is unchecked, as are the density, the permittivity and the bonds.", "properties": {}}, "caveats": ["The potential feels no long-range field, and it sets where the ions near the interface end up, and so the interface's dipole. Melting eight pairs again in r²SCAN moved their mean barriers by up to 0.7 eV, and the standard errors leave that out.", "A stack has a gap if r²SCAN gives it over 0.3 eV at its one k-point. The others are averaged in, and the mean is unsound if they are the majority.", "By our own rule, a cell is partly crystallised if its cations' strongest Bragg peak is over half a perfect crystal's. Glassy ones have 0.15 to 0.4 of it, and some lie between.", "The hybrid's gaps of these glasses can miss those of real films by about 2 eV either way. Silica's is 9.9 eV against a measured 8.9 (Afanas'ev and Stesmans, 2000)."], "why_null": "On silicon, melts by this potential put the conduction edges of Al₂O₃, AlN and ZrO₂ 0.9 to 1.7 eV below those from internal photoemission, so such melts' barriers are left null where the cations are mostly Al or mostly Zr.", "against_photoemission": "This very pair wasn't compared. In the check's Al₂O₃ on Si, the insulator's conduction edge over the channel's valence edge is 1.37 eV below the median of 4 series of measurements (whose values span 0.6 eV), and the barrier for holes is 1.87 eV above the median of 6 series of measurements (whose values span 1.0 eV). This design may miss by another amount.", "this_stack": {"electron_barrier_ev": null, "hole_barrier_ev": null, "r2scan_gap_at_one_k_point_ev": 1.25}, "mean_of_all_stacks": {"electron_barrier_ev": null, "hole_barrier_ev": null, "percent_with_a_gap": 100.0}, "partly_crystallised": false, "strongest_bragg_peak_of_the_cations": 0.337, "mean_atom_of_the_channel_faces": {"bonds_to_insulator_anions": 2.0, "bonds_to_insulator_cations": 0.0, "bonds_along_the_face": 0.0, "share_with_under_four_bonds": 0.0}, "largest_force_left_ev_angstrom": 0.083, "quench_ps": 13.8, "structure_from_learned_potential": {"lattice_angstrom": [[10.88, 0.0, 0.0], [0.0, 10.88, 0.0], [0.0, 0.0, 31.986]], "sites_fractional": [["Si", 0.0099, 0.0166, 0.4189], ["Si", 0.2296, 0.2072, 0.4306], ["Si", 0.9801, 0.4818, 0.4285], ["Si", 0.274, 0.7658, 0.4295], ["Si", 0.4835, 0.9724, 0.4255], ["Si", 0.7787, 0.2708, 0.4204], ["Si", 0.5277, 0.5004, 0.4217], ["Si", 0.7277, 0.7161, 0.4217], ["Si", 0.1313, 0.3709, 0.3893], ["Si", 0.3758, 0.1183, 0.3844], ["Si", 0.129, 0.8683, 0.3843], ["Si", 0.3788, 0.6213, 0.3859], ["Si", 0.6357, 0.3728, 0.3777], ["Si", 0.8802, 0.1304, 0.3773], ["Si", 0.624, 0.8681, 0.3826], ["Si", 0.8787, 0.6179, 0.3818], ["Si", 0.0084, 0.2583, 0.3397], ["Si", 0.2499, 0.9973, 0.3406], ["Si", 0.0012, 0.7496, 0.341], ["Si", 0.2502, 0.4976, 0.3434], ["Si", 0.4981, 0.247, 0.3409], ["Si", 0.7489, 0.9985, 0.3404], ["Si", 0.4974, 0.7462, 0.3402], ["Si", 0.7537, 0.5022, 0.3374], ["Si", 0.125, 0.125, 0.2976], ["Si", 0.375, 0.375, 0.2976], ["Si", 0.125, 0.625, 0.2976], ["Si", 0.375, 0.875, 0.2976], ["Si", 0.625, 0.125, 0.2976], ["Si", 0.875, 0.375, 0.2976], ["Si", 0.625, 0.625, 0.2976], ["Si", 0.875, 0.875, 0.2976], ["Si", 0.0, 0.0, 0.2551], ["Si", 0.25, 0.25, 0.2551], ["Si", 0.0, 0.5, 0.2551], ["Si", 0.25, 0.75, 0.2551], ["Si", 0.5, 0.0, 0.2551], ["Si", 0.75, 0.25, 0.2551], ["Si", 0.5, 0.5, 0.2551], ["Si", 0.75, 0.75, 0.2551], ["Si", 0.125, 0.375, 0.2126], ["Si", 0.375, 0.125, 0.2126], ["Si", 0.125, 0.875, 0.2126], ["Si", 0.375, 0.625, 0.2126], ["Si", 0.625, 0.375, 0.2126], ["Si", 0.875, 0.125, 0.2126], ["Si", 0.625, 0.875, 0.2126], ["Si", 0.875, 0.625, 0.2126], ["Si", 0.0, 0.25, 0.1701], ["Si", 0.25, 0.0, 0.1701], ["Si", 0.0, 0.75, 0.1701], ["Si", 0.25, 0.5, 0.1701], ["Si", 0.5, 0.25, 0.1701], ["Si", 0.75, 0.0, 0.1701], ["Si", 0.5, 0.75, 0.1701], ["Si", 0.75, 0.5, 0.1701], ["Si", 0.125, 0.125, 0.1275], ["Si", 0.375, 0.375, 0.1275], ["Si", 0.125, 0.625, 0.1275], ["Si", 0.375, 0.875, 0.1275], ["Si", 0.625, 0.125, 0.1275], ["Si", 0.875, 0.375, 0.1275], ["Si", 0.625, 0.625, 0.1275], ["Si", 0.875, 0.875, 0.1275], ["Si", 0.994, 0.0067, 0.0843], ["Si", 0.2468, 0.255, 0.0846], ["Si", 0.9974, 0.5036, 0.0839], ["Si", 0.2475, 0.7551, 0.0827], ["Si", 0.4961, 0.0042, 0.0838], ["Si", 0.7478, 0.2543, 0.0834], ["Si", 0.4943, 0.5079, 0.0838], ["Si", 0.7456, 0.7568, 0.0864], ["Si", 0.1218, 0.3799, 0.0405], ["Si", 0.3744, 0.1336, 0.0417], ["Si", 0.1228, 0.8874, 0.0418], ["Si", 0.3716, 0.6349, 0.0372], ["Si", 0.626, 0.3872, 0.0425], ["Si", 0.8745, 0.1358, 0.0385], ["Si", 0.6232, 0.8802, 0.0417], ["Si", 0.8734, 0.6391, 0.0446], ["Si", 0.0242, 0.2372, 0.995], ["Si", 0.2316, 0.0293, 0.999], ["Si", 0.9721, 0.7861, 0.0016], ["Si", 0.263, 0.4855, 0.9967], ["Si", 0.479, 0.2844, 0.0014], ["Si", 0.7625, 0.9893, 0.9986], ["Si", 0.5281, 0.7364, 0.9964], ["Si", 0.7372, 0.533, 0.0018], ["Si", 0.5195, 0.0548, 0.8538], ["O", 0.5938, 0.1522, 0.8841], ["O", 0.7939, 0.9032, 0.7267], ["Al", 0.3214, 0.0072, 0.6799], ["Al", 0.6917, 0.7848, 0.7202], ["O", 0.4791, 0.4065, 0.457], ["Al", 0.6434, 0.2256, 0.5817], ["Al", 0.4313, 0.7905, 0.6555], ["O", 0.4273, 0.6536, 0.7579], ["Al", 0.2795, 0.2318, 0.5299], ["O", 0.408, 0.1365, 0.6951], ["Al", 0.666, 0.092, 0.493], ["O", 0.8329, 0.0822, 0.8643], ["O", 0.7044, 0.6291, 0.7378], ["Al", 0.5923, 0.3003, 0.9102], ["Al", 0.7105, 0.9597, 0.5734], ["O", 0.9148, 0.9663, 0.453], ["O", 0.9266, 0.0569, 0.6671], ["Al", 0.7156, 0.9448, 0.7842], ["O", 0.3792, 0.3914, 0.8018], ["O", 0.1143, 0.1113, 0.4372], ["O", 0.8211, 0.5126, 0.8835], ["O", 0.8559, 0.8866, 0.8098], ["Al", 0.6154, 0.8886, 0.921], ["O", 0.26, 0.4575, 0.5937], ["Si", 0.7422, 0.3079, 0.6938], ["O", 0.5987, 0.7939, 0.6738], ["O", 0.297, 0.9685, 0.9592], ["Al", 0.09, 0.4891, 0.6994], ["Al", 0.2292, 0.5915, 0.9031], ["Al", 0.7221, 0.4678, 0.8424], ["O", 0.7009, 0.0185, 0.9491], ["O", 0.8743, 0.3763, 0.4381], ["O", 0.9739, 0.2922, 0.9524], ["Al", 0.2326, 0.4506, 0.8233], ["Al", 0.1126, 0.5204, 0.5956], ["O", 0.966, 0.5534, 0.7297], ["O", 0.8364, 0.575, 0.5302], ["Si", 0.6531, 0.7419, 0.6271], ["O", 0.9733, 0.795, 0.518], ["O", 0.6061, 0.7274, 0.5287], ["O", 0.8673, 0.8876, 0.9869], ["Al", 0.8217, 0.5205, 0.7532], ["Si", 0.0006, 0.2866, 0.5669], ["Al", 0.846, 0.1708, 0.6386], ["Al", 0.6279, 0.4639, 0.6296], ["O", 0.7822, 0.0948, 0.7715], ["O", 0.7377, 0.1575, 0.6926], ["O", 0.9897, 0.4272, 0.5847], ["O", 0.1152, 0.9559, 0.6065], ["O", 0.7748, 0.7509, 0.4695], ["O", 0.8329, 0.3283, 0.6544], ["O", 0.2026, 0.2958, 0.8366], ["Al", 0.2457, 0.6974, 0.5272], ["O", 0.3387, 0.3514, 0.6741], ["O", 0.7107, 0.2107, 0.4602], ["O", 0.6307, 0.6309, 0.9848], ["O", 0.1891, 0.1027, 0.6739], ["Al", 0.8759, 0.3949, 0.9234], ["Al", 0.0792, 0.7639, 0.9098], ["O", 0.3713, 0.3841, 0.9927], ["Al", 0.6926, 0.622, 0.502], ["Al", 0.3948, 0.4793, 0.5661], ["Al", 0.0731, 0.622, 0.7663], ["O", 0.7715, 0.3779, 0.7356], ["O", 0.4069, 0.3444, 0.5366], ["O", 0.8502, 0.5364, 0.8072], ["Al", 0.8522, 0.9168, 0.864], ["O", 0.0165, 0.5516, 0.471], ["Al", 0.4521, 0.0581, 0.5917], ["O", 0.693, 0.3768, 0.5886], ["O", 0.9994, 0.3855, 0.8791], ["O", 0.7001, 0.6045, 0.6333], ["O", 0.1303, 0.263, 0.5448], ["O", 0.762, 0.9813, 0.5208], ["Al", 0.7918, 0.424, 0.5447], ["Al", 0.0644, 0.0689, 0.6392], ["O", 0.2335, 0.1877, 0.7605], ["O", 0.4113, 0.1267, 0.8303], ["O", 0.7536, 0.2809, 0.9186], ["O", 0.1275, 0.1304, 0.9845], ["O", 0.4735, 0.4785, 0.615], ["O", 0.3394, 0.8525, 0.6988], ["Al", 0.3216, 0.6859, 0.7208], ["O", 0.0219, 0.7364, 0.9578], ["Al", 0.4708, 0.2572, 0.6657], ["Al", 0.9633, 0.5261, 0.8522], ["O", 0.5493, 0.0165, 0.4678], ["O", 0.5097, 0.7471, 0.6079], ["Al", 0.248, 0.9527, 0.5806], ["O", 0.6318, 0.6044, 0.4433], ["Al", 0.4752, 0.7705, 0.5534], ["O", 0.2281, 0.7162, 0.4743], ["O", 0.2904, 0.2206, 0.4763], ["O", 0.0679, 0.7746, 0.7716], ["Al", 0.818, 0.1882, 0.8153], ["Al", 0.5413, 0.3429, 0.502], ["Al", 0.083, 0.1353, 0.7774], ["O", 0.6536, 0.456, 0.5136], ["O", 0.0969, 0.5223, 0.809], ["O", 0.4861, 0.9466, 0.8899], ["O", 0.5484, 0.9565, 0.5666], ["O", 0.2535, 0.9453, 0.873], ["O", 0.0849, 0.1217, 0.8852], ["O", 0.511, 0.1932, 0.6148], ["O", 0.5987, 0.2021, 0.5294], ["O", 0.6152, 0.8201, 0.7678], ["O", 0.8753, 0.286, 0.5388], ["Al", 0.9954, 0.907, 0.7812], ["Al", 0.3185, 0.4953, 0.6457], ["O", 0.6042, 0.3548, 0.6736], ["O", 0.5926, 0.5612, 0.8173], ["Al", 0.9833, 0.638, 0.5162], ["O", 0.5243, 0.2509, 0.9551], ["O", 0.0987, 0.0035, 0.8131], ["O", 0.9893, 0.1871, 0.6066], ["O", 0.1413, 0.5386, 0.6502], ["O", 0.1939, 0.5904, 0.73], ["O", 0.3856, 0.6219, 0.5414], ["Al", 0.3411, 0.8879, 0.9155], ["O", 0.5035, 0.8056, 0.9501], ["O", 0.3785, 0.8715, 0.4388], ["O", 0.3203, 0.5361, 0.8606], ["O", 0.8183, 0.4799, 0.9653], ["O", 0.0142, 0.8893, 0.8801], ["Al", 0.3251, 0.234, 0.8056], ["O", 0.0018, 0.0345, 0.7444], ["O", 0.074, 0.6241, 0.8816], ["O", 0.7425, 0.1076, 0.599], ["O", 0.9818, 0.2214, 0.8092], ["O", 0.367, 0.6416, 0.6684], ["O", 0.3131, 0.8327, 0.5518], ["O", 0.5621, 0.4207, 0.8774], ["O", 0.7387, 0.8462, 0.8914], ["O", 0.1174, 0.624, 0.5517], ["O", 0.225, 0.513, 0.9488], ["Al", 0.8509, 0.054, 0.7192], ["Al", 0.2369, 0.2413, 0.7041], ["Al", 0.7438, 0.1256, 0.9076], ["Si", 0.1215, 0.9953, 0.8645], ["Al", 0.0595, 0.2548, 0.8586], ["O", 0.7447, 0.8373, 0.6062], ["O", 0.6169, 0.9977, 0.8229], ["O", 0.7342, 0.315, 0.8266], ["O", 0.3181, 0.0939, 0.5623], ["Al", 0.8631, 0.8752, 0.4927], ["O", 0.1089, 0.3346, 0.7074], ["Al", 0.4665, 0.4807, 0.8398], ["O", 0.3715, 0.9532, 0.6278], ["O", 0.2475, 0.7492, 0.9143], ["Al", 0.5752, 0.6629, 0.7752]]}, "structure_after_r2scan": {"lattice_angstrom": [[10.88, 0.0, 0.0], [0.0, 10.88, 0.0], [0.0, 0.0, 31.986]], "sites_fractional": [["Si", 0.0085, 0.0152, 0.4198], ["Si", 0.2283, 0.2016, 0.43], ["Si", 0.9771, 0.4767, 0.4286], ["Si", 0.2744, 0.7651, 0.4296], ["Si", 0.484, 0.967, 0.4254], ["Si", 0.7692, 0.2741, 0.422], ["Si", 0.5253, 0.4989, 0.4224], ["Si", 0.728, 0.7107, 0.4223], ["Si", 0.1294, 0.3666, 0.3902], ["Si", 0.3759, 0.1145, 0.3847], ["Si", 0.1276, 0.867, 0.3852], ["Si", 0.3773, 0.6202, 0.3865], ["Si", 0.6315, 0.3732, 0.3775], ["Si", 0.8745, 0.1296, 0.3799], ["Si", 0.6245, 0.8637, 0.3831], ["Si", 0.8786, 0.615, 0.3821], ["Si", 0.0044, 0.2554, 0.3405], ["Si", 0.2486, 0.9953, 0.3406], ["Si", 0.0007, 0.7487, 0.341], ["Si", 0.2483, 0.4957, 0.3435], ["Si", 0.4961, 0.2451, 0.3406], ["Si", 0.748, 0.9974, 0.3407], ["Si", 0.4967, 0.7442, 0.3402], ["Si", 0.7527, 0.501, 0.3373], ["Si", 0.125, 0.125, 0.2976], ["Si", 0.375, 0.375, 0.2976], ["Si", 0.125, 0.625, 0.2976], ["Si", 0.375, 0.875, 0.2976], ["Si", 0.625, 0.125, 0.2976], ["Si", 0.875, 0.375, 0.2976], ["Si", 0.625, 0.625, 0.2976], ["Si", 0.875, 0.875, 0.2976], ["Si", 0.0, 0.0, 0.2551], ["Si", 0.25, 0.25, 0.2551], ["Si", 0.0, 0.5, 0.2551], ["Si", 0.25, 0.75, 0.2551], ["Si", 0.5, 0.0, 0.2551], ["Si", 0.75, 0.25, 0.2551], ["Si", 0.5, 0.5, 0.2551], ["Si", 0.75, 0.75, 0.2551], ["Si", 0.125, 0.375, 0.2126], ["Si", 0.375, 0.125, 0.2126], ["Si", 0.125, 0.875, 0.2126], ["Si", 0.375, 0.625, 0.2126], ["Si", 0.625, 0.375, 0.2126], ["Si", 0.875, 0.125, 0.2126], ["Si", 0.625, 0.875, 0.2126], ["Si", 0.875, 0.625, 0.2126], ["Si", 0.0, 0.25, 0.1701], ["Si", 0.25, 0.0, 0.1701], ["Si", 0.0, 0.75, 0.1701], ["Si", 0.25, 0.5, 0.1701], ["Si", 0.5, 0.25, 0.1701], ["Si", 0.75, 0.0, 0.1701], ["Si", 0.5, 0.75, 0.1701], ["Si", 0.75, 0.5, 0.1701], ["Si", 0.125, 0.125, 0.1275], ["Si", 0.375, 0.375, 0.1275], ["Si", 0.125, 0.625, 0.1275], ["Si", 0.375, 0.875, 0.1275], ["Si", 0.625, 0.125, 0.1275], ["Si", 0.875, 0.375, 0.1275], ["Si", 0.625, 0.625, 0.1275], ["Si", 0.875, 0.875, 0.1275], ["Si", 0.9947, 0.0045, 0.0848], ["Si", 0.2488, 0.2524, 0.085], ["Si", 0.9987, 0.5014, 0.0844], ["Si", 0.2481, 0.753, 0.0835], ["Si", 0.4974, 0.0021, 0.0845], ["Si", 0.7491, 0.2523, 0.0839], ["Si", 0.4956, 0.5055, 0.0842], ["Si", 0.7482, 0.7536, 0.0864], ["Si", 0.1219, 0.3756, 0.0415], ["Si", 0.3752, 0.1284, 0.0421], ["Si", 0.1228, 0.883, 0.0429], ["Si", 0.3697, 0.6304, 0.038], ["Si", 0.6266, 0.3829, 0.0432], ["Si", 0.8741, 0.132, 0.039], ["Si", 0.6223, 0.8755, 0.0425], ["Si", 0.8745, 0.6333, 0.0444], ["Si", 0.0264, 0.2312, 0.9969], ["Si", 0.2319, 0.0227, 0.0007], ["Si", 0.975, 0.7801, 0.0029], ["Si", 0.2645, 0.4776, 0.9983], ["Si", 0.4809, 0.2782, 0.0029], ["Si", 0.7652, 0.9809, 0.0006], ["Si", 0.5272, 0.7293, 0.9987], ["Si", 0.7365, 0.5272, 0.0026], ["Si", 0.5222, 0.04, 0.8551], ["O", 0.5969, 0.1381, 0.8851], ["O", 0.7969, 0.8872, 0.7273], ["Al", 0.3262, 0.9929, 0.68], ["Al", 0.6947, 0.7696, 0.7206], ["O", 0.4806, 0.407, 0.4589], ["Al", 0.6491, 0.2129, 0.5828], ["Al", 0.4341, 0.7765, 0.6551], ["O", 0.4323, 0.6373, 0.7566], ["Al", 0.2875, 0.2199, 0.5289], ["O", 0.4085, 0.1262, 0.6956], ["Al", 0.67, 0.0846, 0.4932], ["O", 0.8344, 0.0676, 0.8649], ["O", 0.709, 0.6137, 0.738], ["Al", 0.5956, 0.2869, 0.9115], ["Al", 0.7134, 0.946, 0.5733], ["O", 0.9159, 0.9648, 0.4553], ["O", 0.9317, 0.0415, 0.6682], ["Al", 0.7178, 0.9288, 0.7853], ["O", 0.3823, 0.3746, 0.8028], ["O", 0.112, 0.1086, 0.4396], ["O", 0.8238, 0.4995, 0.8834], ["O", 0.8581, 0.8722, 0.8113], ["Al", 0.6166, 0.8783, 0.9233], ["O", 0.2683, 0.4471, 0.5918], ["Si", 0.7455, 0.2914, 0.6943], ["O", 0.6019, 0.7795, 0.6742], ["O", 0.2953, 0.9561, 0.9614], ["Al", 0.0954, 0.4735, 0.6988], ["Al", 0.2318, 0.5765, 0.9039], ["Al", 0.7248, 0.4524, 0.8427], ["O", 0.7028, 0.0089, 0.9507], ["O", 0.8676, 0.3755, 0.4408], ["O", 0.9762, 0.2883, 0.9544], ["Al", 0.2353, 0.4332, 0.8238], ["Al", 0.1197, 0.5062, 0.5945], ["O", 0.9704, 0.5354, 0.7295], ["O", 0.8428, 0.5629, 0.5315], ["Si", 0.6559, 0.7285, 0.6271], ["O", 0.9731, 0.7874, 0.5208], ["O", 0.6156, 0.712, 0.5315], ["O", 0.8702, 0.8811, 0.9877], ["Al", 0.8261, 0.5046, 0.7532], ["Si", 0.0074, 0.2712, 0.5673], ["Al", 0.8516, 0.1543, 0.6391], ["Al", 0.6333, 0.4508, 0.6294], ["O", 0.7828, 0.0785, 0.7724], ["O", 0.7413, 0.1413, 0.694], ["O", 0.997, 0.4109, 0.5858], ["O", 0.1218, 0.9406, 0.6072], ["O", 0.7795, 0.7421, 0.4703], ["O", 0.8403, 0.3101, 0.6561], ["O", 0.2043, 0.2783, 0.8367], ["Al", 0.2518, 0.6828, 0.5264], ["O", 0.3436, 0.3384, 0.6732], ["O", 0.6893, 0.2241, 0.4635], ["O", 0.6297, 0.6255, 0.9857], ["O", 0.192, 0.0862, 0.6748], ["Al", 0.8762, 0.3848, 0.9247], ["Al", 0.0843, 0.7498, 0.911], ["O", 0.374, 0.3781, 0.9936], ["Al", 0.6991, 0.6094, 0.5025], ["Al", 0.4049, 0.4636, 0.564], ["Al", 0.0763, 0.6053, 0.7662], ["O", 0.7722, 0.3631, 0.7361], ["O", 0.4175, 0.3273, 0.5355], ["O", 0.8545, 0.5217, 0.8072], ["Al", 0.8542, 0.9023, 0.8655], ["O", 0.0178, 0.5463, 0.471], ["Al", 0.4567, 0.0447, 0.5907], ["O", 0.7021, 0.3629, 0.5896], ["O", 0.0015, 0.3712, 0.8793], ["O", 0.7042, 0.5917, 0.6344], ["O", 0.1383, 0.2477, 0.5462], ["O", 0.7649, 0.9733, 0.5213], ["Al", 0.7989, 0.4107, 0.5447], ["Al", 0.0688, 0.0528, 0.6396], ["O", 0.2374, 0.1707, 0.7613], ["O", 0.4134, 0.1111, 0.8317], ["O", 0.7571, 0.268, 0.9187], ["O", 0.1294, 0.1249, 0.9856], ["O", 0.4799, 0.4634, 0.6142], ["O", 0.344, 0.8379, 0.6988], ["Al", 0.3254, 0.671, 0.7199], ["O", 0.0272, 0.7295, 0.9592], ["Al", 0.4747, 0.2441, 0.6651], ["Al", 0.9663, 0.5119, 0.8527], ["O", 0.5555, 0.0098, 0.4672], ["O", 0.5126, 0.7321, 0.6081], ["Al", 0.2509, 0.9395, 0.5791], ["O", 0.6326, 0.5995, 0.4447], ["Al", 0.4809, 0.7573, 0.5533], ["O", 0.2292, 0.711, 0.4745], ["O", 0.2931, 0.2128, 0.4755], ["O", 0.0665, 0.7572, 0.7733], ["Al", 0.8201, 0.1718, 0.8159], ["Al", 0.557, 0.3247, 0.4981], ["Al", 0.0873, 0.1193, 0.7784], ["O", 0.6611, 0.4429, 0.5144], ["O", 0.1013, 0.5065, 0.8091], ["O", 0.4882, 0.9341, 0.8913], ["O", 0.5516, 0.9397, 0.567], ["O", 0.2556, 0.9328, 0.8764], ["O", 0.0848, 0.1077, 0.8865], ["O", 0.5154, 0.1779, 0.6153], ["O", 0.6036, 0.1844, 0.5319], ["O", 0.6191, 0.8035, 0.7686], ["O", 0.8815, 0.271, 0.5395], ["Al", 0.9984, 0.8915, 0.7831], ["Al", 0.3244, 0.4809, 0.644], ["O", 0.6094, 0.3398, 0.6732], ["O", 0.5949, 0.5455, 0.8174], ["Al", 0.9867, 0.6307, 0.5163], ["O", 0.527, 0.2425, 0.9565], ["O", 0.1035, 0.9879, 0.8146], ["O", 0.9942, 0.1711, 0.6072], ["O", 0.1474, 0.5212, 0.6495], ["O", 0.1967, 0.5777, 0.7296], ["O", 0.3922, 0.6085, 0.5405], ["Al", 0.3451, 0.8735, 0.9188], ["O", 0.5004, 0.7976, 0.9517], ["O", 0.3775, 0.8705, 0.4416], ["O", 0.3226, 0.5172, 0.8616], ["O", 0.8113, 0.4719, 0.9648], ["O", 0.0165, 0.8746, 0.8811], ["Al", 0.3281, 0.2172, 0.8062], ["O", 0.0033, 0.0186, 0.7464], ["O", 0.0763, 0.6099, 0.8825], ["O", 0.7458, 0.0929, 0.6007], ["O", 0.9841, 0.2041, 0.81], ["O", 0.3697, 0.6274, 0.6675], ["O", 0.318, 0.8173, 0.5525], ["O", 0.567, 0.406, 0.8776], ["O", 0.7397, 0.8356, 0.8935], ["O", 0.122, 0.6116, 0.5512], ["O", 0.2241, 0.5023, 0.9503], ["Al", 0.8539, 0.0377, 0.72], ["Al", 0.244, 0.2253, 0.7042], ["Al", 0.7472, 0.1127, 0.9086], ["Si", 0.1242, 0.9811, 0.8663], ["Al", 0.0608, 0.2399, 0.8593], ["O", 0.7479, 0.8249, 0.6069], ["O", 0.6179, 0.981, 0.8239], ["O", 0.7392, 0.3006, 0.8266], ["O", 0.3229, 0.0795, 0.5614], ["Al", 0.8665, 0.8672, 0.4933], ["O", 0.1173, 0.3202, 0.7086], ["Al", 0.4695, 0.4643, 0.8404], ["O", 0.3781, 0.9411, 0.6282], ["O", 0.2524, 0.7339, 0.9147], ["Al", 0.5787, 0.6458, 0.7749]]}, "definitions": "The barrier for holes is the channel's valence edge less the insulator's, and that for electrons is the insulator's conduction edge less the channel's. By our own rule, the glass's valence edge passes over one filled level for every 20 anions, which in oxides usually puts it 0.2 to 0.7 eV under the highest, and with nitrogen can put it further. Its conduction edge passes over up to as many empty levels that are spread over fewer than ten atoms.", "run_times": ["r²SCAN and HSE06 on the channel's crystal in our DFT code (8 atoms): 26 s on 16 vCPUs (Intel Xeon).", "melt, quench and vibrations of the glass with PET-MAD, 6 runs (125 atoms): 2,697 to 4,099 s each on 4 vCPUs (AMD EPYC).", "r²SCAN relaxation of the glass in our DFT code, 6 runs (125 atoms): 99 to 333 s each on 16 vCPUs (AMD EPYC, Intel Xeon).", "levels of the glass in our DFT code, once with HSE06 and twice with dielectric-dependent PBE0, 6 runs (125 atoms): 133 to 356 s each on 16 vCPUs (AMD EPYC, Intel Xeon).", "melt and quench of the insulator on the channel with PET-MAD, 10 runs (239 atoms): 725 to 1,711 s each on 16 vCPUs (AMD EPYC, Intel Xeon).", "r²SCAN relaxation of the stack in our DFT code, 10 runs (239 atoms): 59 to 265 s each on 16 vCPUs (AMD EPYC, Intel Xeon)."]}